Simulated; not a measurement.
{"formula": "BiZnO3", "space_group": "R3", "property": "surface energy and band edges", "of": {"face": "(0 1 -1 5)", "terminations": ["O, with BiO at 0.71 Å beneath it as cut", "O, with Bi at 0.49 Å beneath it as cut"]}, "method": {"name": "r²SCAN on a slab", "program": "dft"}, "notes": ["The cut isn't flat, but goes round some atoms.", "The cut breaks 15.4 Zn–O (2.02 to 2.26 Å) and 3.9 Bi–O (2.11 to 2.31 Å) bonds per nm², for the two new faces together.", "The slab's two sides differ, so its energy and stress are their means, and any pair of numbers is in the order of the terminations.", "The slab is bare and stoichiometric. A learned potential (PET-OMat) chose its cut.", "The values leave out spin–orbit coupling.", "The remaining notes are on the crystal's structure and ground state.", "The gap of an oxide of Zn, Cd, In or tetravalent Sn in r²SCAN is often half the real one."], "caution": "Some of these results are doubtful; see the notes after them.", "structure": {"cell": {"a": 5.568, "c": 14.167}, "sites": [["Bi", "3a", 0, 0, 0], ["Bi", "3a", 0, 0, 0.2759], ["Zn", "3a", 0, 0, 0.4895], ["Zn", "3a", 0, 0, 0.771], ["O", "9b", 0.0138, 0.3126, 0.8756], ["O", "9b", 0.0292, 0.6181, 0.0458]], "relaxed_in": "r²SCAN", "starting_structure": "a calculated one from the Alexandria database", "slab": {"atoms": 80, "thickness_A": 19.5, "surface_cell": {"a": 5.57, "b": 9.73, "gamma": 73.4}}}, "values": {"mean_surface_energy_J_per_m2": null, "ionisation_energy_eV": null, "electron_affinity_eV": null}, "ground_state": {"method": "r²SCAN", "program": "dft", "energy_above_hull_meV_per_atom": 116, "magnetic_order": "none"}, "notes_on_the_results": {"notes": ["As cut, the slab has an electric field inside, from a polar cut or from charge that passes between its sides, and it wasn't relaxed. Another termination of this face needn't have one. Such a field tilts a slab's levels, and makes its energy depend on its thickness. So its figures are unreliable, and none is given as a value.", "The remaining notes are on the crystal's structure and ground state.", "Another structure of this formula, one from the Materials Project in space group P2_1/c, lies 21 meV per atom below the crystal."], "on_the_method": {"known_error": "None applies, since it gives no value."}}, "run_times": {"this_property": ["The learned potential PET-OMat, first guess at the structure, which DFT may not use (10 atoms): 9 s on 4 vCPUs (Intel Xeon).", "The learned potential PET-OMat, screening and relaxations of candidate slabs, 5 runs (at most 128 atoms): from 1.8 min (1 face) to 7.0 min (15 faces) on 16 vCPUs, summing to 18 min.", "r²SCAN single point, 14 runs: from 14 s (30 atoms, 16 k-points, cell with vacuum) to 3.6 min (80 atoms, 60 k-points, cell with vacuum) on 16 vCPUs, summing to 22 min.", "r²SCAN single point (10 atoms, 240 k-points): 25 s on 4 vCPUs (AMD EPYC).", "r²SCAN single point, 6 runs: from 16 s (10 atoms, 288 k-points) to 7.2 min (10 atoms, 1,500 k-points) on 4 vCPUs, summing to 10 min.", "r²SCAN relaxation in a fixed cell (30 atoms, 16 k-points, cell with vacuum, 7 steps): 5 s on one H100 GPU.", "r²SCAN relaxation in a fixed cell, 2 runs (50 atoms, cell with vacuum): 47 s (16 k-points, 8 steps) and 2.2 min (49 k-points, 4 steps) on 16 vCPUs (AMD EPYC).", "HSE06 single point with band energies (10 atoms, 5×5×5 k-mesh, bands at 2 k-points): 28 s on 16 vCPUs (AMD EPYC).", "r²SCAN single point with band energies, 2 runs (10 atoms, bands at 1 k-point): 8 s (5×5×5 k-mesh) and 11 s (196 k-points) on 4 vCPUs (AMD EPYC).", "HSE06 single point (30 atoms, 16 k-points, cell with vacuum): 1.7 min on 16 vCPUs (AMD EPYC).", "Together these used 13 vCPU-hours and 5 s of an H100.", "These runs were for 5 cuts of its faces together."]}}